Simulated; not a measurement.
{"formula": "La3Cr2CmV2O12", "space_group": "Pmm2", "property": "magnetic ground state among collinear orders", "method": {"name": "r²SCAN+U (U = 1 eV on Cr and 1 eV on V)", "program": "dft", "known_error": "On oxides and halides with a U in our tests, it told rightly whether a magnet has a net moment or is an antiferromagnet in 158 of 184, missed measured ordered moments by 0.3 μB on average, and gave an order to 10 of 11 that really have none."}, "notes": ["The moments are spins alone, and a site's is that within a sphere whose radius is about 0.4 of its atom's shortest bond.", "The values with spin–orbit coupling rest on a further run, with no atom moved and the spins started along c. All the others leave it out.", "Nearly all the compounds of Cm from which the hull is built are copies of like elements' compounds, so a missing competing phase is likelier than usual.", "In our tests on oxides, the gap in r²SCAN with a U missed measured ones by 0.5 eV on average, and was about as often too wide as too narrow."], "caution": "Some of these results are doubtful; see the notes after them.", "values": {"magnetic_order": "antiferromagnetic", "kind_of_order_is_decided_in_this_method": true, "net_moment_μB_per_formula_unit": 0.0, "site_moments_μB": {"Cr": [2.34, -2.34], "Cm": [6.52, -6.52], "V": [1.43, -1.43]}, "with_spin_orbit": {"sizes_of_spin_moments_μB": {"Cr": 2.34, "Cm": 6.35, "V": 1.43}}, "without_it_on_the_same_k_points": {"sizes_of_spin_moments_μB": {"Cr": 2.34, "Cm": 6.52, "V": 1.43}}, "list_of_orders": [{"order": "the ground state's order (spins opposed in half of the Cm–Cr pairs at 3.25 Å, all of the V–V pairs at 3.83 Å, all of the Cr–Cr pairs at 3.87 Å, all of the Cr–V pairs at 3.88 Å and all at 3.92 Å)", "energy_meV_per_magnetic_atom": -57}, {"order": "spins opposed in half of the Cm–Cr pairs at 3.25 Å, all of the V–V pairs at 3.83 Å, half of the Cr–Cr pairs at 3.87 Å, all of the Cr–V pairs at 3.88 Å and all at 3.92 Å", "energy_meV_per_magnetic_atom": -56}, {"order": "spins opposed in half of the Cm–Cr pairs at 3.25 Å, all of the V–V pairs at 3.83 Å, all of the Cr–Cr pairs at 3.87 Å, none of the Cr–V pairs at 3.88 Å and all at 3.92 Å", "energy_meV_per_magnetic_atom": -55}, {"order": "Cr and Cm opposed to V (spins opposed in none of the Cm–Cr pairs at 3.25 Å, none of the V–V pairs at 3.83 Å, none of the Cr–Cr pairs at 3.87 Å, all of the Cr–V pairs at 3.88 Å and all at 3.92 Å)", "energy_meV_per_magnetic_atom": -16.6}, {"order": "Cm and V opposed to Cr (spins opposed in all of the Cm–Cr pairs at 3.25 Å, none of the V–V pairs at 3.83 Å, none of the Cr–Cr pairs at 3.87 Å, all of the Cr–V pairs at 3.88 Å and all at 3.92 Å)", "energy_meV_per_magnetic_atom": -15.2}, {"order": "Cm opposed to Cr and V (spins opposed in all of the Cm–Cr pairs at 3.25 Å, none of the V–V pairs at 3.83 Å, none of the Cr–Cr pairs at 3.87 Å, none of the Cr–V pairs at 3.88 Å and none at 3.92 Å)", "energy_meV_per_magnetic_atom": -5.9}, {"order": "parallel spins", "energy_meV_per_magnetic_atom": 0}]}, "structure": {"cell": {"a": 3.938, "b": 7.709, "c": 7.783}, "sites": [["La", "1a", 0, 0, 0], ["La", "1a", 0, 0, 0.4984], ["La", "1b", 0, 0.5, 0.5069], ["Cr", "2h", 0.5, 0.2508, 0.2517], ["Cm", "1b", 0, 0.5, 0.0236], ["V", "2h", 0.5, 0.2523, 0.7544], ["O", "1c", 0.5, 0, 0.2005], ["O", "1c", 0.5, 0, 0.8012], ["O", "1d", 0.5, 0.5, 0.3025], ["O", "1d", 0.5, 0.5, 0.6992], ["O", "2g", 0, 0.2549, 0.2483], ["O", "2g", 0, 0.2499, 0.7535], ["O", "2h", 0.5, 0.1998, 0.4991], ["O", "2h", 0.5, 0.3063, 0.0059]], "relaxed_in": "r²SCAN+U (U = 1 eV on Cr and 1 eV on V)", "starting_structure": "a guess, made by putting other elements into another crystal's structure, with its cell estimated from like compounds, by learned potentials and a fit to DFT's volumes"}, "ground_state": {"method": "r²SCAN+U", "program": "dft", "energy_above_hull_meV_per_atom": 44}, "notes_on_the_results": {"notes": ["By their coarse meshes of k-points, the list's energies can be several meV off.", "The crystal's relaxation moved far from the starting structure.", "Spins are opposed in half of the Cm–Cr pairs at 3.27 Å and in half of the Cm–V pairs at 3.45 Å. The pairs that O bridges at over 140° are V–O–V at 3.82 to 3.94 Å (155 to 179°), all opposed; Cr–O–Cr at 3.84 to 3.94 Å (157 to 178°), all opposed; and Cr–O–V at 3.87 Å (155°) and 3.91 Å (157°), all opposed.", "This is the lowest state found from 38 collinear starts. The list's distances and energies, per Cr or Cm or V atom, are from rougher runs with fewer k-points, on the structure relaxed from parallel spins. With the two compared states relaxed and with the full k-points, this state lies 63 meV per Cr or Cm or V atom below parallel spins. The list leaves out further states, from −54 up. In the list, the states at −16.6, −15.2 and −5.9 are metals.", "The electrons with a U may settle in several states, and this is the lowest that a search found in this cell. The orbitals with a U have less symmetry than the starting structure, and the atoms were free to follow."]}}